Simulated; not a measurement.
{"formula": "Cs2CaMgP2", "space_group": "P-4m2", "property": "effective masses", "method": {"name": "r²SCAN+rVV10 without spin–orbit coupling or phonons, as the bare bands' conductivity masses, averaged over each edge's carriers at 300 K", "program": "Our DFT code and BoltzTraP2 26.3.1", "known_error": "In our tests against HSE06 with spin–orbit coupling, r²SCAN's mean masses were 8% off for the electrons of 12 semiconductors and 13% off for the holes of nine, which were mostly too light."}, "notes": ["A carrier's mass is the harmonic mean over directions.", "The distance to the next band is the least at one k-point, among the states within 0.1 eV of the edge.", "Coordinates of k are in the reciprocal axes of the conventional cell.", "The remaining notes are on the crystal's structure and ground state.", "The gap in r²SCAN+rVV10 is typically 20 to 30% too narrow, by our tests."], "caution": "The crystal's structure or ground state is in some doubt; see the notes after the results.", "structure": {"cell": {"a": 4.774, "c": 8.196}, "sites": [["Cs", "2g", 0, 0.5, 0.3677], ["Ca", "1a", 0, 0, 0], ["Mg", "1b", 0.5, 0.5, 0], ["P", "2g", 0, 0.5, 0.8268]], "relaxed_in": "r²SCAN+rVV10", "starting_structure": "a calculated one from the Open Quantum Materials Database"}, "values": {"electron_mass_mₑ": 0.43, "electron_masses_by_direction_mₑ": {"in the ab plane": 0.34, "along c": 1.0}, "electron_density_of_states_mass_mₑ": 0.45, "effective_density_of_conduction_states_at_300_K_per_cm3": 7.6e+18, "conduction_bottom_at": "Γ", "distance_to_the_next_conduction_band_eV": 0.63, "hole_mass_mₑ": 2.9, "hole_masses_by_direction_mₑ": {"in the ab plane": 2.4, "along c": 5.0}, "hole_density_of_states_mass_mₑ": 6.9, "effective_density_of_valence_states_at_300_K_per_cm3": 4.6e+20, "valence_top_at": "near k = (0.38, 0, 0)", "distance_to_the_next_valence_band_eV": 0.0}, "ground_state": {"method": "r²SCAN+rVV10", "program": "our DFT code", "energy_above_hull_meV_per_atom": 22, "magnetic_order": "none"}, "repeats": [{"of": "a calculation of effective masses", "report": ["Carrier masses, on the structure that our DFT code relaxed, by BoltzTraP2 on VASP's bands in r²SCAN+rVV10 without spin–orbit coupling, whose gap is 1.75 eV. They are averaged over the carriers in all of a band edge's valleys at 300 K, with one relaxation time. Below, k is in the reciprocal axes of the conventional cell.", "Electrons, whose edge lies at Γ: 0.33 mₑ in the ab plane and 0.98 along c, with a harmonic mean of 0.43. Their density-of-states mass, with all bands and valleys, is 0.45 mₑ. At the edge's own wavevector, the next band lies 0.65 eV higher. Among the states within 0.1 eV of the edge, that vertical distance falls to about 0.63 eV.", "Holes, whose edge lies at a point near k = (0.38, 0, 0): 2.41 mₑ in the ab plane and 5.06 along c, with a harmonic mean of 2.92. Their density-of-states mass, with all bands and valleys, is 6.94 mₑ. At the edge's own wavevector, the next band lies 0.26 eV lower. Among the states within 0.1 eV of the edge, that vertical distance falls to zero.", "Each run chooses its own uniform k-mesh, which here has 294 points, so part of any difference from another run may be the mesh's."], "run_times": {"this_calculation": ["BoltzTraP2, band interpolation and Boltzmann transport (6 atoms, 4 bands, 518 irreducible k-points): 18 s on 4 vCPUs (AMD EPYC)."]}}], "notes_on_the_results": {"notes": ["The remaining notes are on the crystal's structure and ground state.", "The crystal's relaxation moved far from the starting structure.", "The crystal's strongest bonds, judged by their lengths, formed layers before its relaxation, and now form a three-dimensional network."]}, "run_times": {"this_property": ["Our DFT code, r²SCAN+rVV10 single point with band energies, 2 runs (6 atoms, 75 k-points): 12 s (bands at 49 k-points) and 19 s (bands at 40 k-points) on 4 vCPUs (Intel Xeon).", "Our DFT code, r²SCAN+rVV10 single point with band energies, 4 runs (6 atoms, 75 k-points): from 5 s to 14 s (both of those: bands at 320 k-points) on 16 vCPUs, summing to 43 s.", "BoltzTraP2, band interpolation and Boltzmann transport (6 atoms, 4 bands, 518 irreducible k-points): 16 s on 4 vCPUs (AMD EPYC).", "Together these used 15 vCPU-minutes."]}}